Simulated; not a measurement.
{"formula": "PtIrTe3", "space_group": "R-3m", "property": "Bader charges", "method": {"name": "r²SCAN+rVV10, with Bader's analysis of the density", "program": "our DFT code", "known_error": "In our tests on over 100 crystals, our DFT code's and VASP's mean charges of an element differed by 0.01 e in the median, and by about 0.3 e at most, in perchlorates, where our DFT code's match a calculation with all the electrons."}, "notes": ["Sites are numbered by element in the order of the structure's list, and are given only where an element's atoms differ by 0.05 e or more.", "A Bader charge is not an oxidation state: in a salt it's usually smaller, and in an alloy it also counts how the atoms share the space.", "Our own script averages the atoms' charges, and gives any maximum of the density on a bond between two like atoms of a non-metal or metalloid to those atoms.", "Electrons between the atoms, as in an electride, count as an atom's unless the density has a maximum there.", "The values leave out spin–orbit coupling."], "values": {"mean_charges_e": {"Pt": -0.38, "Ir": -0.42, "Te": 0.27}, "charges_of_unlike_sites_e": {"Te1": 0.2, "Te2": 0.2, "Te3": 0.4}, "mean_basin_volumes_Å3": {"Pt": 19.7, "Ir": 20.3, "Te": 26.2}}, "structure": {"cell": {"a": 3.957, "c": 52.518}, "sites": [["Pt", "6c", 0, 0, 0.1527], ["Ir", "6c", 0, 0, 0.0514], ["Te", "6c", 0, 0, 0.2564], ["Te", "6c", 0, 0, 0.3586], ["Te", "6c", 0, 0, 0.4623]], "relaxed_in": "r²SCAN+rVV10", "starting_structure": "a calculated one, made by putting other elements into a structure from the Materials Project or the Crystallography Open Database and relaxing it with the learned potential PET-OMat"}, "ground_state": {"method": "r²SCAN+rVV10", "program": "our DFT code", "energy_above_hull_meV_per_atom": 50, "magnetic_order": "none"}, "run_times": {"this_property": ["Our DFT code, r²SCAN+rVV10 single point with Bader charges (10 atoms, 400 k-points): 11 s on 16 vCPUs (AMD EPYC)."]}}